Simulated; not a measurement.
{"subject": "A step of wet etching: the Si–O bond of Si(OH)₃–OGe(OH)₃, attacked in water by HF, with 3 further water molecules", "context": "The cluster is a free molecule that stands for one site of SiGe's oxide, with no lattice to hold it. The etchant is met in dilute HF. Clusters and etchants are crossed systematically, so this needn't be a workable etch, and one step's rate isn't a film's etch rate.", "cluster_smiles": "[OH][Ge]([OH])([OH])[O:2][Si:1](O)(O)O", "etchant_smiles": "[FH:3]", "numbered_atoms": "1 is the centre, 2 leaves it, and 3 or an atom like it attacks. Protons on N, O, S and halogens are free to move, so the names are of the starting forms.", "total_charge": 0, "method": {"search": "A learned potential (OrbMol-v2), with a correction for the solvent that we fitted to DFT, searched at random for the complexes, intermediates and saddles, with protons passing directly or by way of the other molecules. It kept only paths on which the named etchant breaks the named bond, though a water may bind the centre too, and which leave the cluster's other bonds whole. So an attack by another of the molecules, on another bond or on a capping group may be faster. Most of that search ran on a quicker network that we taught to copy the potential, which then refined the lowest. All structures are closed shells, so no path by way of radicals, or of the solid's own electrons and holes, was searched.", "structures_and_vibrations": "B3LYP-D4 in PySCF, in a C-PCM continuum of water with SMD's radii (but at least 2 Å for metals), then converged the lowest candidates, followed each saddle downhill to both its ends by relaxations in short steps, and gave the vibrations, by differences of its forces. Its basis is def2-SVP on H to F, and def2-TZVP on heavier atoms without the main groups' f functions, with diffuse functions on N, chalcogens and halogens. Every structure, vibration and energy here is from DFT or beyond. ", "energies": "Final energies are single points by PySCF, in the def2-TZVPD basis with density fitting, in SMD's continuum of water at 25 °C, with SMD18's radii for Br and I and at least 2 Å for each metal. Elements past Kr have def2's scalar-relativistic core potentials, and there is no other relativity, no spin–orbit coupling and no counterpoise correction. The second continuum is C-PCM, with 1.2 times the van der Waals radii (1.32 Å for H, and at least 2.4 Å for metals) and no surface tensions. The values in a vacuum are on the same structures. There most ions with two or more negative charges don't bind their last electrons, which only the basis holds in. CCSD(T) is a composite estimate of its basis limit in a vacuum, with ωB97M-V's solvation energy added: Hartree–Fock in quadruple zeta, MP2's correlation extrapolated from triple and quadruple zeta (both by PySCF), and Psi4's DLPNO-CCSD(T) less its local MP2 in triple zeta, with its normal cut-offs, but for a tight one on pairs and looser ones on triples. The bases are jun-cc-pV(n+d)Z for H, B to F and Al to Cl, cc-pwCVnZ for the d block, and aug-cc-pwCVnZ less its highest diffuse shell for the heavier p block, with core potentials from Cu on. The d block's outer cores and the heavier p block's d shells are correlated, and other cores are frozen. On 14 small reactions of ours, the local approximation was 0.014 eV (0.6% of their mean size) from canonical CCSD(T) on average, and at most 0.04 eV (3%), and bound every complex a little too weakly.", "charges_and_bond_orders": "Charges, Wiberg's bond orders (both in intrinsic atomic orbitals) and frontier levels are ωB97M-V's in SMD. Atoms are numbered by their lines in that point's own structure, and angles are in degrees.", "free_energies": "A free energy adds to each method's energy the zero-point and thermal terms of a rigid rotor and harmonic oscillator, with Grimme's free-rotor entropy for soft modes, at 1 mol/L. Each state is the lowest arrangement that was found for it, with no symmetry number or entropy of conformers, so values are for one bond. Changes of conformer and of hydrogen bonds, the moves of protons away from an intermediate's centre or within the reactants' and products' complexes, and a metal's uptake of water are all taken to be fast.", "barriers_and_rates": "The barrier is the largest rise in free energy along the path, from the separate reactants, their complex, or any intermediate that is reached before that rise's top. B3LYP-D4, with estimated thermal terms, judges which minima off the path are so reached. But where such a minimum seemed deep enough to raise the barrier, and its way in lay within about 30 kJ/mol of that top, ωB97M-V at 25 °C settles it for all methods. Every method's barrier is along the path that is lowest by ωB97M-V, which needn't be its own lowest. Rates are Eyring's, with no tunnelling or recrossing. The continuum is that of pure water at 25 °C at every temperature, which is a rough stand-in for a hot or concentrated bath, and its own entropy is counted in the energy. Bringing molecules together costs a gas's entropy here, so a barrier from the separate reactants probably grows too fast with temperature, by roughly 15 kJ/mol in 100 K, and these rates give no reliable activation energy."}, "known_errors": "These calculations missed their check against measurements, in every method. On 31 measured rates of molecules in water, ωB97M-V's barriers are 13 kJ/mol (17%) off on average, which is over a hundredfold in rate. It orders 49 of 53 clearly different pairs of molecules' rates rightly, but its differences are about as far off as the measured ones are large. Against 19 etch rates of Si, Ge and their compounds, each taken as one site's barrier, it's 27 kJ/mol (30%) off, and orders only 16 of 21 clear pairs rightly, so it doesn't predict selectivities. Its 22 activation energies are 30 kJ/mol (51%) too low on average. No molecule tested an oxidation, fluoride's attack on Si, or any bond of Si or Ge but Si–O, and nothing tested HfO₂, ZrO₂, a low-k film or any III–V compound but AlN. For Si–O bonds, ωB97M-V's barriers are 13 kJ/mol (19%) too high on average for four methylsiloxanes with H₃O⁺ and OH⁻, but 30 (30%) too low against six etch rates of silica. In our own tests, three new searches in place of the one, with an earlier and less thorough way of following them up, moved 102 barriers by 4 kJ/mol (6%) on average, 13 of them by over 10, and by at most 26. Converging and vibrating the structures again in a triple-zeta basis on every atom moved 21 smaller cases' barriers by 1.2 kJ/mol (1.4%) on average, and by at most 4. The forces leave out the grid's response. Adding it, on a finer grid, moved 34 structures' free energies by 0.3 kJ/mol on average (0.4% of a typical barrier), and by at most 3.", "separate_reactants": {"about": "The zero of every level is the cluster alone at 1 mol/L, and the etchant together with its waters at 1 mol/L, each in the continuum.", "cluster": {"centre": "Si2", "centre's_charge": 1.96, "centre's_neighbours": [{"atoms": "Si2–O5", "group": "O(Ge), which leaves", "length_ang": 1.628, "bond_order": 0.73, "charge": -0.99, "hydrogen_bonds_accepted": 0}, {"atoms": "Si2–O1", "group": "OH", "length_ang": 1.63, "bond_order": 0.76, "charge": -0.91, "hydrogen_bonds_accepted": 0, "angle_from_the_leaving_atom": 112}, {"atoms": "Si2–O3", "group": "OH", "length_ang": 1.63, "bond_order": 0.76, "charge": -0.91, "hydrogen_bonds_accepted": 0, "angle_from_the_leaving_atom": 112}, {"atoms": "Si2–O4", "group": "OH", "length_ang": 1.644, "bond_order": 0.72, "charge": -0.9, "hydrogen_bonds_accepted": 1, "angle_from_the_leaving_atom": 104}], "highest_filled_eV": -11.468, "lowest_empty_eV": 0.37}, "etchant_with_its_waters": {"molecules": "HF + 3 H₂O", "highest_filled_eV": -11.694}}, "mechanism": "associative: the centre takes a new group, and the bond breaks afterwards", "lowest_path_found": [{"point": "the reactants' complex", "molecules": "GeSiH₆O₇ + HF + 3 H₂O", "free_energy_at_25_C_kJ_per_mol": {"ωB97M-V": 14.2, "PBE0-D3(BJ)": 6.4, "r²SCAN-D4": 3.5, "LC-ωPBE-D3(BJ)": 14.2, "ωB97M-V in C-PCM": 18.2}, "energy_without_thermal_terms_by_ωB97M-V_kJ_per_mol": -53.2, "centre": "Si6", "centre's_charge": 1.95, "centre's_neighbours": [{"atoms": "Si6–O5", "group": "O(Ge), which leaves", "length_ang": 1.618, "bond_order": 0.75, "charge": -0.98, "hydrogen_bonds_accepted": 0}, {"atoms": "Si6–O7", "group": "OH", "length_ang": 1.634, "bond_order": 0.75, "charge": -0.91, "hydrogen_bonds_accepted": 1, "angle_from_the_leaving_atom": 113}, {"atoms": "Si6–O8", "group": "OH", "length_ang": 1.632, "bond_order": 0.76, "charge": -0.91, "hydrogen_bonds_accepted": 0, "angle_from_the_leaving_atom": 105}, {"atoms": "Si6–O9", "group": "OH", "length_ang": 1.649, "bond_order": 0.71, "charge": -0.89, "hydrogen_bonds_accepted": 1, "angle_from_the_leaving_atom": 106}]}, {"point": "saddle 1", "what": "Between the two ends of its descents, Si6–F10 forms and H21 moves from F10 to O11.", "unstable_mode_per_cm": "176i", "that_mode_mostly_changes": ["Si6–F10"], "free_energy_at_25_C_kJ_per_mol": {"ωB97M-V": 47.8, "PBE0-D3(BJ)": 48.8, "r²SCAN-D4": 41.4, "LC-ωPBE-D3(BJ)": 51.2, "ωB97M-V in C-PCM": 52.5}, "energy_without_thermal_terms_by_ωB97M-V_kJ_per_mol": -21.4, "centre": "Si6", "centre's_charge": 1.91, "centre's_neighbours": [{"atoms": "Si6–O5", "group": "O(Ge), which leaves", "length_ang": 1.646, "bond_order": 0.69, "charge": -0.97, "hydrogen_bonds_accepted": 0}, {"atoms": "Si6–O7", "group": "OH", "length_ang": 1.689, "bond_order": 0.64, "charge": -0.91, "hydrogen_bonds_accepted": 1, "angle_from_the_leaving_atom": 98}, {"atoms": "Si6–O8", "group": "OH", "length_ang": 1.652, "bond_order": 0.73, "charge": -0.92, "hydrogen_bonds_accepted": 0, "angle_from_the_leaving_atom": 118}, {"atoms": "Si6–O9", "group": "OH", "length_ang": 1.651, "bond_order": 0.74, "charge": -0.92, "hydrogen_bonds_accepted": 0, "angle_from_the_leaving_atom": 117}, {"atoms": "Si6–F10", "group": "F", "length_ang": 2.177, "bond_order": 0.22, "charge": -0.65, "hydrogen_bonds_accepted": 1, "angle_from_the_leaving_atom": 82}], "other_changing_bonds": [{"atoms": "F10–H21", "length_ang": 1.357, "bond_order": 0.24}, {"atoms": "O11–H21", "length_ang": 1.061, "bond_order": 0.59}]}, {"point": "intermediate 1", "what": "an adduct", "molecules": "GeSiH₆O₇F⁻ + H₃O⁺ + 2 H₂O", "free_energy_at_25_C_kJ_per_mol": {"ωB97M-V": 29.1, "PBE0-D3(BJ)": 29.9, "r²SCAN-D4": 21.1, "LC-ωPBE-D3(BJ)": 30.8, "ωB97M-V in C-PCM": 32.5}, "energy_without_thermal_terms_by_ωB97M-V_kJ_per_mol": -46.7, "centre": "Si6", "centre's_charge": 1.92, "centre's_neighbours": [{"atoms": "Si6–O5", "group": "O(Ge), which leaves", "length_ang": 1.775, "bond_order": 0.52, "charge": -0.97, "hydrogen_bonds_accepted": 1}, {"atoms": "Si6–O7", "group": "OH", "length_ang": 1.7, "bond_order": 0.63, "charge": -0.85, "hydrogen_bonds_accepted": 1, "angle_from_the_leaving_atom": 90}, {"atoms": "Si6–O8", "group": "OH", "length_ang": 1.673, "bond_order": 0.71, "charge": -0.92, "hydrogen_bonds_accepted": 0, "angle_from_the_leaving_atom": 92}, {"atoms": "Si6–O9", "group": "OH", "length_ang": 1.687, "bond_order": 0.67, "charge": -0.9, "hydrogen_bonds_accepted": 0, "angle_from_the_leaving_atom": 88}, {"atoms": "Si6–F10", "group": "F", "length_ang": 1.718, "bond_order": 0.49, "charge": -0.66, "hydrogen_bonds_accepted": 0, "angle_from_the_leaving_atom": 179}]}, {"point": "saddle 2", "what": "Between the two ends of its descents, H26 moves from O13 to O5.", "unstable_mode_per_cm": "399i", "that_mode_mostly_changes": ["O5–H26", "O13–H26"], "free_energy_at_25_C_kJ_per_mol": {"ωB97M-V": 29.1, "PBE0-D3(BJ)": 30.4, "r²SCAN-D4": 20.4, "LC-ωPBE-D3(BJ)": 30.2, "ωB97M-V in C-PCM": 36.9}, "energy_without_thermal_terms_by_ωB97M-V_kJ_per_mol": -40.1, "centre": "Si6", "centre's_charge": 1.92, "centre's_neighbours": [{"atoms": "Si6–O5", "group": "O(Ge), which leaves", "length_ang": 1.81, "bond_order": 0.46, "charge": -0.89, "hydrogen_bonds_accepted": 1}, {"atoms": "Si6–O7", "group": "OH", "length_ang": 1.668, "bond_order": 0.71, "charge": -0.92, "hydrogen_bonds_accepted": 0, "angle_from_the_leaving_atom": 89}, {"atoms": "Si6–O8", "group": "OH", "length_ang": 1.682, "bond_order": 0.67, "charge": -0.89, "hydrogen_bonds_accepted": 0, "angle_from_the_leaving_atom": 86}, {"atoms": "Si6–O9", "group": "OH", "length_ang": 1.681, "bond_order": 0.68, "charge": -0.89, "hydrogen_bonds_accepted": 1, "angle_from_the_leaving_atom": 89}, {"atoms": "Si6–F10", "group": "F", "length_ang": 1.717, "bond_order": 0.51, "charge": -0.65, "hydrogen_bonds_accepted": 0, "angle_from_the_leaving_atom": 178}], "other_changing_bonds": [{"atoms": "O5–H26", "length_ang": 1.255, "bond_order": 0.37}, {"atoms": "O13–H26", "length_ang": 1.162, "bond_order": 0.46}]}, {"point": "intermediate 2", "what": "an adduct", "molecules": "GeSiH₇O₇F + 3 H₂O", "free_energy_at_25_C_kJ_per_mol": {"ωB97M-V": 21.0, "PBE0-D3(BJ)": 27.0, "r²SCAN-D4": 18.7, "LC-ωPBE-D3(BJ)": 27.7, "ωB97M-V in C-PCM": 22.7}, "energy_without_thermal_terms_by_ωB97M-V_kJ_per_mol": -54.8, "centre": "Si6", "centre's_charge": 1.93, "centre's_neighbours": [{"atoms": "Si6–O5", "group": "OH(Ge), which leaves", "length_ang": 1.903, "bond_order": 0.38, "charge": -0.81, "hydrogen_bonds_accepted": 0}, {"atoms": "Si6–O7", "group": "OH", "length_ang": 1.676, "bond_order": 0.68, "charge": -0.88, "hydrogen_bonds_accepted": 1, "angle_from_the_leaving_atom": 86}, {"atoms": "Si6–O8", "group": "OH", "length_ang": 1.667, "bond_order": 0.69, "charge": -0.9, "hydrogen_bonds_accepted": 0, "angle_from_the_leaving_atom": 84}, {"atoms": "Si6–O9", "group": "OH", "length_ang": 1.658, "bond_order": 0.73, "charge": -0.92, "hydrogen_bonds_accepted": 0, "angle_from_the_leaving_atom": 90}, {"atoms": "Si6–F10", "group": "F", "length_ang": 1.686, "bond_order": 0.53, "charge": -0.64, "hydrogen_bonds_accepted": 0, "angle_from_the_leaving_atom": 178}]}, {"point": "saddle 3", "what": "Between the two ends of its descents, Si6–O5 breaks.", "unstable_mode_per_cm": "110i", "that_mode_mostly_changes": ["O5–Si6"], "free_energy_at_25_C_kJ_per_mol": {"ωB97M-V": 23.2, "PBE0-D3(BJ)": 31.1, "r²SCAN-D4": 23.0, "LC-ωPBE-D3(BJ)": 32.6, "ωB97M-V in C-PCM": 24.8}, "energy_without_thermal_terms_by_ωB97M-V_kJ_per_mol": -50.1, "centre": "Si6", "centre's_charge": 1.95, "centre's_neighbours": [{"atoms": "Si6–O5", "group": "OH(Ge), which leaves", "length_ang": 2.203, "bond_order": 0.23, "charge": -0.83, "hydrogen_bonds_accepted": 0}, {"atoms": "Si6–O7", "group": "OH", "length_ang": 1.659, "bond_order": 0.69, "charge": -0.89, "hydrogen_bonds_accepted": 0, "angle_from_the_leaving_atom": 78}, {"atoms": "Si6–O8", "group": "OH", "length_ang": 1.634, "bond_order": 0.77, "charge": -0.93, "hydrogen_bonds_accepted": 0, "angle_from_the_leaving_atom": 87}, {"atoms": "Si6–O9", "group": "OH", "length_ang": 1.645, "bond_order": 0.74, "charge": -0.91, "hydrogen_bonds_accepted": 0, "angle_from_the_leaving_atom": 84}, {"atoms": "Si6–F10", "group": "F", "length_ang": 1.649, "bond_order": 0.56, "charge": -0.62, "hydrogen_bonds_accepted": 0, "angle_from_the_leaving_atom": 176}]}, {"point": "the products' complex", "molecules": "GeH₄O₄ + SiH₃O₃F + 3 H₂O", "free_energy_at_25_C_kJ_per_mol": {"ωB97M-V": -1.9, "PBE0-D3(BJ)": -5.8, "r²SCAN-D4": -8.7, "LC-ωPBE-D3(BJ)": 3.9, "ωB97M-V in C-PCM": 4.7}, "energy_without_thermal_terms_by_ωB97M-V_kJ_per_mol": -72.3, "centre": "Si6", "centre's_charge": 2.0, "centre's_neighbours": [{"atoms": "Si6–O5", "group": "OH(Ge), which leaves", "length_ang": 3.58, "bond_order": 0, "charge": -0.86, "hydrogen_bonds_accepted": 1}, {"atoms": "Si6–O7", "group": "OH", "length_ang": 1.632, "bond_order": 0.74, "charge": -0.91, "hydrogen_bonds_accepted": 1}, {"atoms": "Si6–O8", "group": "OH", "length_ang": 1.616, "bond_order": 0.79, "charge": -0.94, "hydrogen_bonds_accepted": 0}, {"atoms": "Si6–O9", "group": "OH", "length_ang": 1.624, "bond_order": 0.78, "charge": -0.94, "hydrogen_bonds_accepted": 0}, {"atoms": "Si6–F10", "group": "F", "length_ang": 1.607, "bond_order": 0.62, "charge": -0.59, "hydrogen_bonds_accepted": 0}]}], "barrier": {"at_25_C_kJ_per_mol": {"ωB97M-V": 47.8, "PBE0-D3(BJ)": 48.8, "r²SCAN-D4": 41.4, "LC-ωPBE-D3(BJ)": 51.2, "ωB97M-V in C-PCM": 52.5}, "range_over_the_methods_kJ_per_mol": 11.1, "that_range_as_percent_of_ωB97M-V's_barrier": 23, "by_ωB97M-V_it_runs": "from the separate reactants to saddle 1", "its_parts_by_ωB97M-V_kJ_per_mol": {"energy_in_a_vacuum": -44.7, "the_continuum": 23.4, "zero_point_energy": 11.9, "thermal_enthalpy": -3.6, "minus_T_times_entropy": 60.9}, "the_same_rise_by_the_structures'_B3LYP-D4_kJ_per_mol": 45.0}, "rates": [{"celsius": 25, "barrier_by_ωB97M-V_kJ_per_mol": 47.8, "log10_of_the_rate_per_second_with_1_mol_per_L_of_etchant": {"ωB97M-V": 4.4, "PBE0-D3(BJ)": 4.2, "r²SCAN-D4": 5.5, "LC-ωPBE-D3(BJ)": 3.8, "ωB97M-V in C-PCM": 3.6}, "log10_of_the_dilute_rate_constant_from_the_separate_reactants_by_ωB97M-V_L_per_mol_s": 4.4}, {"celsius": 80, "barrier_by_ωB97M-V_kJ_per_mol": 59.3, "log10_of_the_rate_per_second_with_1_mol_per_L_of_etchant": {"ωB97M-V": 4.1, "PBE0-D3(BJ)": 3.9, "r²SCAN-D4": 5.0, "LC-ωPBE-D3(BJ)": 3.6, "ωB97M-V in C-PCM": 3.4}}], "net_reaction": {"about": "That bond's reaction with the neutral reagent, between separate molecules in the continuum with no explicit water, each at 1 mol/L but for water, which is pure. Against eight measured equilibria, ωB97M-V's net reactions are 28 kJ/mol (109%) too favourable for the four in which HF replaces a borate's OH, and 6 (47%) off on average for the rest. Against the NBS tables (Wagman et al., J. Phys. Chem. Ref. Data 11, Suppl. 2, 1982), ωB97M-V in SMD hydrates a lone HF 14 kJ/mol (43%) too weakly, and a water 4 kJ/mol (16%) too strongly, which by itself makes the side with HF too high.", "smiles": "F + O[Si](O)(O)[O][Ge]([OH])([OH])[OH] >> O[Si](O)(O)F + [OH][Ge]([OH])([OH])[OH]", "free_energy_at_25_C_kJ_per_mol": {"ωB97M-V": -38.8, "PBE0-D3(BJ)": -37.1, "r²SCAN-D4": -41.7, "LC-ωPBE-D3(BJ)": -36.3, "CCSD(T)": -39.4, "ωB97M-V in C-PCM": -31.8}, "energy_without_thermal_terms_by_ωB97M-V_kJ_per_mol": -24.8}, "other_saddles_or_held_points": {"about": "These are the structures' own B3LYP-D4 energies, with no thermal terms, above the reactants' complex. None is on the paths above.", "list": [{"between": ["intermediate 1", "an adduct"], "is_a_saddle": true, "energy_kJ_per_mol": 37.1, "changing_bonds_ang": ["O–H 1.27", "O–H 1.16"]}, {"between": ["the reactants' complex", "an adduct"], "is_a_saddle": true, "energy_kJ_per_mol": 57.9, "changing_bonds_ang": ["Si–F 2.26", "O–H 1.47", "O–H 1.04"]}]}, "starts_in_the_search": 10161, "series": ["Si(OH)₃ bound to a glass's dopant through O, in which what changes is the group that leaves", "Si(OH)₃–OGe(OH)₃ with each etchant"], "structures_ang": {"the separate cluster": ["O -1.145 -2.128 1.413", "Si -1.057 -1.070 0.176", "O -1.790 -1.889 -1.027", "O -1.764 0.378 0.505", "O 0.479 -0.674 -0.190", "Ge 1.446 0.813 -0.302", "O 2.186 0.956 -1.899", "O 0.400 2.188 0.100", "O 2.875 0.705 0.730", "H -0.761 -1.883 2.269", "H -1.854 -1.479 -1.903", "H -2.700 0.430 0.749", "H 1.532 1.091 -2.604", "H -0.502 1.864 0.307", "H 2.654 0.698 1.676"], "the reactants' complex": ["O 1.240 -1.324 1.125", "Ge -0.509 -1.450 1.408", "O -0.979 -0.421 2.753", "O -1.040 -3.062 1.901", "O -1.363 -1.002 -0.081", "Si -1.326 0.018 -1.337", "O 0.108 0.036 -2.119", "O -2.474 -0.532 -2.359", "O -1.663 1.512 -0.727", "F 1.904 1.765 -1.315", "O 1.867 1.326 1.003", "O 1.766 -2.127 -1.379", "O -0.604 2.101 1.760", "H 1.499 -1.672 0.223", "H -0.887 0.536 2.515", "H -0.745 -3.760 1.293", "H 0.784 0.719 -1.863", "H -2.528 -0.159 -3.252", "H -1.687 2.273 -1.329", "H 1.902 1.574 -0.236", "H 1.740 0.344 1.089", "H 1.019 1.712 1.349", "H 1.235 -1.423 -1.811", "H 2.678 -1.972 -1.671", "H -0.866 2.943 2.164", "H -1.071 2.043 0.895"], "saddle 1": ["O 0.714 -2.087 1.467", "Ge -0.734 -1.067 1.257", "O -0.680 0.131 2.567", "O -2.210 -2.041 1.222", "O -0.594 -0.090 -0.190", "Si -1.340 -0.030 -1.655", "O -2.639 -1.049 -1.297", "O -0.672 -0.894 -2.895", "O -2.176 1.350 -2.006", "F 0.343 1.277 -2.101", "O 1.995 1.514 -0.352", "O 2.872 -0.864 0.199", "O 0.865 2.319 1.845", "H 0.597 -2.980 1.100", "H -0.506 -0.252 3.443", "H -2.631 -1.870 0.344", "H -3.234 -1.293 -2.019", "H 0.108 -0.461 -3.273", "H -1.594 2.084 -2.257", "H 1.535 1.854 0.491", "H 1.261 1.404 -1.110", "H 2.356 0.587 -0.131", "H 3.641 -0.857 0.790", "H 2.165 -1.345 0.689", "H 0.271 3.074 1.711", "H 0.287 1.585 2.160"], "intermediate 1": ["O 0.751 0.814 2.599", "Ge -0.596 0.764 1.444", "O -2.091 0.873 2.406", "O -0.257 2.266 0.527", "O -0.495 -0.688 0.459", "Si -1.556 -0.980 -0.932", "O -0.240 -0.747 -1.982", "O -1.909 -2.533 -0.418", "O -2.465 0.359 -0.456", "F -2.581 -1.223 -2.290", "O 2.181 -0.310 -1.384", "O 2.211 2.152 -0.673", "O 1.936 -1.836 0.674", "H 0.725 0.079 3.232", "H -2.852 0.713 1.821", "H -0.919 2.403 -0.171", "H -0.445 -0.865 -2.921", "H -1.482 -2.752 0.422", "H -3.198 0.606 -1.038", "H 2.265 -0.895 -0.551", "H 1.200 -0.463 -1.676", "H 2.244 0.672 -1.082", "H 2.883 2.359 -0.005", "H 1.341 2.273 -0.218", "H 2.350 -1.532 1.497", "H 0.999 -1.508 0.716"], "saddle 2": ["O -1.250 0.201 2.140", "Ge -0.449 1.403 1.090", "O -1.300 2.949 0.964", "O 1.043 1.858 1.930", "O 0.011 0.704 -0.485", "Si -1.199 -0.076 -1.583", "O -0.534 0.771 -2.856", "O -2.363 0.610 -0.581", "O -0.544 -1.574 -1.193", "F -2.401 -0.793 -2.579", "O 0.292 -2.122 1.383", "O 2.824 -1.218 1.179", "O 2.383 0.365 -0.790", "H -2.100 -0.071 1.755", "H -2.100 2.848 0.420", "H 1.670 1.118 1.988", "H -0.939 0.567 -3.711", "H -3.287 0.394 -0.773", "H -0.979 -2.320 -1.633", "H 2.636 -0.261 -0.016", "H 0.011 -1.987 0.446", "H -0.228 -1.448 1.864", "H 3.100 -0.773 1.995", "H 1.903 -1.564 1.350", "H 2.562 -0.112 -1.618", "H 1.237 0.531 -0.684"], "intermediate 2": ["O -0.105 -2.454 2.233", "Ge -0.691 -1.252 1.087", "O -1.291 -2.001 -0.395", "O -1.936 -0.351 1.955", "O 0.611 -0.046 0.682", "Si 2.170 -0.421 -0.345", "O 1.375 0.312 -1.626", "O 1.830 -2.001 0.060", "O 3.063 0.536 0.673", "F 3.524 -0.814 -1.268", "O -1.324 0.202 -2.015", "O -0.132 2.391 0.865", "O -2.568 1.544 0.026", "H 0.724 -2.840 1.898", "H -1.404 -1.309 -1.095", "H 0.329 0.941 0.775", "H 1.893 0.348 -2.444", "H 2.391 -2.672 -0.354", "H 2.597 0.904 1.436", "H -3.387 2.010 -0.199", "H -1.542 0.224 -2.958", "H -0.342 0.316 -1.951", "H -0.136 2.688 1.788", "H -1.083 2.287 0.615", "H -2.242 1.120 -0.806", "H -2.322 0.339 1.363"], "saddle 3": ["O -0.491 -2.507 2.083", "Ge -0.805 -1.250 0.881", "O -0.981 -1.878 -0.786", "O -2.359 -0.561 1.337", "O 0.468 0.007 0.908", "Si 2.418 -0.382 -0.041", "O 1.804 -1.913 0.131", "O 1.886 0.519 -1.296", "O 3.012 0.381 1.289", "F 3.893 -0.767 -0.670", "O -0.797 0.577 -2.104", "O -0.437 2.459 1.134", "O -2.588 1.624 -0.323", "H 0.390 -2.896 1.952", "H -0.160 -2.325 -1.058", "H 0.140 0.960 0.985", "H 2.352 -2.641 -0.199", "H 0.924 0.617 -1.472", "H 2.354 0.667 1.938", "H -3.393 2.039 -0.666", "H -0.871 0.634 -3.069", "H -0.945 -0.368 -1.877", "H 0.099 3.093 0.633", "H -1.275 2.363 0.621", "H -2.064 1.323 -1.105", "H -2.574 0.225 0.774"], "the products' complex": ["O -0.737 -2.190 1.962", "Ge -1.388 -0.826 1.059", "O -1.258 -1.041 -0.712", "O -3.109 -0.797 1.473", "O -0.535 0.655 1.558", "Si 2.107 0.484 -0.851", "O 1.537 -1.036 -1.023", "O 1.419 1.440 -1.959", "O 2.006 0.985 0.690", "F 3.678 0.529 -1.185", "O -1.271 1.406 -2.002", "O -1.606 2.787 0.350", "O 1.809 -2.744 1.036", "H 0.179 -2.424 1.673", "H -0.316 -1.173 -0.969", "H -0.941 1.480 1.157", "H 1.711 -1.689 -0.292", "H 0.428 1.462 -2.037", "H 1.115 0.878 1.115", "H 2.514 -2.509 1.662", "H -1.761 1.478 -2.835", "H -1.447 0.502 -1.649", "H -1.020 3.559 0.378", "H -1.536 2.440 -0.570", "H 1.977 -3.671 0.798", "H -3.552 0.014 1.173"]}, "run_times": ["search by a learned potential (OrbMol-v2) plus a model of solvation (26 atoms): 712 s on 32 vCPUs (AMD EPYC).", "convergence of saddles, with the descents to their ends, by B3LYP-D4 in C-PCM water, in PySCF, 5 runs (26 atoms): 537 to 781 s each on 8 vCPUs (AMD EPYC, Intel Xeon).", "relaxation of the lowest candidates by B3LYP-D4 in C-PCM water, in PySCF, 5 runs (15 to 26 atoms): 271 to 551 s each on 8 vCPUs (AMD EPYC, Intel Xeon).", "vibrations by B3LYP-D4 in C-PCM water, in PySCF, 7 runs (26 atoms): 561 to 850 s each on 32 vCPUs (AMD EPYC, Intel Xeon).", "search by a learned potential (OrbMol-v2) plus a model of solvation, 2 runs (11 to 15 atoms): 124 to 238 s each on 16 vCPUs (AMD EPYC).", "vibrations by B3LYP-D4 in C-PCM water, in PySCF (15 atoms): 193 s on 16 vCPUs (AMD EPYC).", "relaxation of the lowest candidates by B3LYP-D4 in C-PCM water, in PySCF, 4 runs (2 to 11 atoms): 12 to 117 s each on 4 vCPUs (AMD EPYC, Intel Xeon).", "vibrations by B3LYP-D4 in C-PCM water, in PySCF, 4 runs (2 to 11 atoms): 7 to 126 s each on 4 vCPUs (AMD EPYC).", "search by a learned potential (OrbMol-v2) plus a model of solvation, 3 runs (2 to 9 atoms): 11 to 198 s each on 4 vCPUs (AMD EPYC, Intel Xeon).", "def2-TZVPD single points in PySCF, in four functionals in SMD water, and in ωB97M-V also in C-PCM and a vacuum, 7 runs (26 atoms): 580 to 750 s each on 8 vCPUs (AMD EPYC, Intel Xeon).", "def2-TZVPD single points in PySCF, in four functionals in SMD water, and in ωB97M-V also in C-PCM and a vacuum, 5 runs (2 to 15 atoms): 11 to 352 s each on 4 vCPUs (AMD EPYC, Intel Xeon)."]}